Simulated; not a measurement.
{"step": "HfCp2(NH)Cl* → HfCp2NCl* + H*", "abbreviations": {"Cp": "cyclopentadienyl, C5H5"}, "face": "HfN(100)", "about": "Part of a network of reactions for the thermal atomic layer deposition of HfN on itself. The slab was cut from the crystal at rev-vdW-DF2's lattice (a = 4.529 Å), and is 6.9 Å thick, with its lowest 50% of atoms held and Hf and N outermost. In rev-vdW-DF2 it had the lowest surface energy of 6 endings with the film's own formula, of 6 low-index faces that aren't polar, each in its smallest cell. In rev-vdW-DF2's tests of this slab with Cl, CO and an adatom, a finer k-mesh than the energies' moved an energy of adsorption by up to 0.02 eV (1.1%), a wider cell (where the site was the same) by 0.01 eV (0.6%), and more held layers by 0.07 eV (3.0%), where the percentages are of those energies' mean size. Its low work function can bring the program's warning of density in the vacuum, but 7.5 Å more vacuum moved the energies of NH₃, NH₂ and Br by at most 0.001 eV (0.1% of their binding). Vibrations are taken on a rigid slab, so by the reduced mass the stretch of a bond to one of its N, other than H's, can be a quarter or more too low.", "method": "Plane-wave PAW DFT in our DFT code. rev-vdW-DF2 made the structures and vibrations, from starts that learned potentials proposed, and r²SCAN+rVV10, optB88-vdW and RPBE are single points on those structures. optB88-vdW is close kin to rev-vdW-DF2, so their agreement shows little, and RPBE has no dispersion, so it binds large fragments too weakly. A star marks what is adsorbed. Each fragment is alone in its cell on a clean face, where a film that grows is crowded and rough. Energies are electronic, with no zero-point energy unless they say so. The slab is Hf60N60, with its lowest 60 atoms held, in a cell of 1.54 nm² by 27.5 Å, with a dipole correction. Its k-mesh is 2×2 shifted for structures and 3×3 shifted for energies, which are extrapolated from a Gaussian smearing of 0.2 eV. Each energy had a search for lower electronic states. rev-vdW-DF2's also tested for a magnet, and the other methods have spin only where it found one. Wavenumbers are with the slab held still, so by the reduced mass the stretch of a bond to one of its atoms is too low, by up to about half where that atom is much the lighter. Reactants and products are each at their lowest found, and apart, from runs that aren't among those timed here. Atoms count as bonded within 1.22 times the sum of their covalent radii plus 0.1 Å, and hollows of different stacking aren't told apart.", "search": "The learned potential PET-MAD began 18 scans and 40 guesses with the bonds half made, and refined the lowest, which it also tried at 24 other places. Another learned potential climbed from 32 copies of the lowest tops. A second search began from a low pose of HfCp2(NH)Cl* that DFT had relaxed, and DFT also tried pulling that apart. DFT tried 4 of the lowest paths, and a lower one may exist. Moves between sites and conformers are taken to be faster than the step. One calculator jumped between all these structures, which is the likely cause of any warning on its trajectory's energy.", "known_errors": ["Against 15 barriers of small molecules on Ru, Rh, Ir and NiAl, derived from measurements (three are those of functionals that match molecular beams, one of them RPBE), the mean absolute error was 0.41 eV (46% of the mean size) in rev-vdW-DF2, 0.50 (55%) in r²SCAN+rVV10, 0.35 (39%) in optB88-vdW and 0.16 (18%) in RPBE. On average rev-vdW-DF2 put the 7 from the gas 0.56 eV (77%) too low, the 5 splittings on the surface 0.29 eV (31%) too low and the 3 recombinations 0.28 eV (22%) too high. In rev-vdW-DF2, 29 differences between them of over 0.2 eV (0.87 on average) were 58% off, and 86% had the right sign. So rev-vdW-DF2 missed our pass mark (0.2 eV and 25%, with differences under 50% off and 85% right in sign). RPBE met it. Trends between faces are barely tested. No measured case had a halogen, a precursor or a large ligand, or was on Mo or a silicide.", "In all 26 whole reactions that were checked against tabulated enthalpies (of metal halides, carbonyls and RuO₄), all four methods put the way from the gaseous precursor to the film too far uphill, by a mean 1.6 to 1.9 eV a molecule (47% to 57% of the mean size). Their spread doesn't show this error, and how it's shared among the steps is unknown.", "A random 162 steps were searched again on PET-MAD alone, about three times as hard and from another seed. In rev-vdW-DF2 its top was over 0.1 eV lower (about 14% of a typical barrier) in 24, and that much higher in 11. Only 10 of the lower ones were converged saddles that lead to the products, and those were at most 0.5 eV lower.", "As a test of the program alone, VASP made r²SCAN+rVV10 single points on the same structures for 1099 steps of smaller fragments without spin. Its barriers differed from our DFT code's by a mean 0.004 eV (0.6% of their mean size), and by at most 0.03."], "outcome": "The top is a saddle that was converged on DFT's forces, with a negative curvature along its mode. DFT relaxations from its two sides gave the structures before and after it. Those could stop at 0.05 eV/Å, so either may be a shelf and no true minimum.", "top_above_the_reactants_eV": {"r²SCAN+rVV10": 1.67, "optB88-vdW": 1.64, "RPBE": 1.1}, "reaction_energy_eV": {"rev-vdW-DF2": 0.26, "r²SCAN+rVV10": 0.13, "optB88-vdW": 0.1, "RPBE": -0.79, "range": "1.05 eV, 328% of their mean size (0.16 eV without RPBE)", "signs": "differ, but only by RPBE's"}, "rates": {"about": "By transition-state theory, at kT/h over the highest in free energy of the top and the two sides, with no tunnelling, diffusion or count of equivalent paths. Where two fragments meet, a constant is per site, and is to be multiplied by both coverages. The adsorbate's atoms vibrate harmonically on a rigid slab, with imaginary modes and those under 50 cm⁻¹ raised to that, which understates the entropy of what is loosely bound.", "°C": [200, 300, 400], "forward": {"rev-vdW-DF2_zero_point_change_to_the_top_eV": -0.05, "rev-vdW-DF2_prefactor_over_the_top_at_300_°C_per_s": "1.1e+13", "log10_rate_constant_per_s": {"rev-vdW-DF2": [-3.1, -0.2, 1.7], "r²SCAN+rVV10": [-4.3, -1.3, 0.9], "optB88-vdW": [-3.9, -0.9, 1.1], "RPBE": [1.8, 3.8, 5.1], "range": [6.1, 5.1, 4.2], "range_without_RPBE": [1.2, 1.1, 0.8]}}, "backward": {"rev-vdW-DF2_zero_point_change_to_the_top_eV": 0.02, "rev-vdW-DF2_prefactor_over_the_top_at_300_°C_per_s": "1.5e+12", "log10_rate_constant_per_s": {"rev-vdW-DF2": [-1.8, 0.6, 2.3], "r²SCAN+rVV10": [-4.5, -1.6, 0.4], "optB88-vdW": [-4.4, -1.6, 0.5], "RPBE": [-8.1, -4.6, -2.1], "range": [6.3, 5.2, 4.4], "range_without_RPBE": [2.7, 2.2, 1.9]}}}, "in_rev-vdW-DF2": {"apart": {"HfCp2(NH)Cl*": "Hf to 4 Hf and 1 N; C to 1 Hf (×2); Cl to 1 Hf; N to 1 Hf", "HfCp2NCl*": "Hf to 1 Hf; Cl to 1 Hf; N to 1 Hf", "H*": "H to 1 Hf"}, "along_the_path": {"before": {"eV_against_the_top_on_the_structures_mesh": -0.99, "parting_N23–H24_Å": 1.03, "bonded": "Cl to 1 Hf; N to 2 Hf"}, "top": {"eV_against_the_top_on_the_structures_mesh": 0.0, "parting_N23–H24_Å": 1.42, "bonded": "Hf to 1 Hf; Cl to 1 Hf; N to 2 Hf; H to 2 Hf and 1 N"}, "after": {"eV_against_the_top_on_the_structures_mesh": -0.02, "parting_N23–H24_Å": 1.62, "bonded": "Hf to 1 Hf; Cl to 1 Hf; N to 2 Hf; H to 2 Hf and 1 N"}}, "at_the_top": {"bonds_to_the_slab_Å": {"Hf1–Hf(s)": [3.71], "Cl22–Hf(s)": [2.7], "N23–Hf(s)": [2.27, 2.31], "H24–N(s)": [1.17], "H24–Hf(s)": [2.27, 2.27]}, "own_bonds_Å": {"Hf1–C2": 2.51, "Hf1–C4": 2.52, "C2–C4": 1.42, "Hf1–C6": 2.56, "C4–C6": 1.42, "Hf1–C8": 2.57, "C6–C8": 1.42, "Hf1–C10": 2.55, "C2–C10": 1.42, "C8–C10": 1.42, "Hf1–C12": 2.57, "Hf1–C14": 2.57, "C12–C14": 1.41, "Hf1–C16": 2.52, "C14–C16": 1.43, "Hf1–C18": 2.57, "C16–C18": 1.42, "Hf1–C20": 2.56, "C12–C20": 1.43, "C18–C20": 1.41, "Hf1–Cl22": 2.58, "Hf1–N23": 1.97}, "bader_charge_e": -0.91, "bader_charges_e": {"Hf1": 2.11, "C2": -0.16, "C4": -0.15, "C6": -0.16, "C8": -0.14, "C10": -0.15, "C12": -0.15, "C14": -0.13, "C16": -0.18, "C18": -0.14, "C20": -0.17, "Cl22": -0.73, "N23": -1.57}, "work_function_eV": {"clean": 2.87, "with_it": 2.76}, "d_band_centre_of_the_bonded_atoms_when_clean_eV": 1.44, "largest_move_of_a_slab_atom_Å": 0.25, "wavenumbers_cm-1": "675i 34 41 44 51 70 80 84 117 131 151 178 216 219 239 249 259 261 278 320 457 600 602 604 605 755 769 775 781 786 790 797 831 832 835 836 875 879 885 889 1001 1007 1013 1014 1052 1055 1057 1059 1072 1123 1125 1249 1253 1357 1359 1360 1361 1371 1421 1427 1431 1436 3096 3099 3109 3124 3128 3132 3136 3142 3150 3152"}}, "notes": ["Whatever has over nine atoms other than H is in a wider cell than the rest. Each energy is taken against its own cell's clean slab."], "run_times": ["a search for a fragment's poses with the learned potential PET-MAD (144 atoms): 1,736 s on 16 vCPUs (Intel Xeon).", "a search for a step's saddles with the learned potential PET-MAD, 2 runs (144 atoms): 1,290 to 1,687 s each on 16 vCPUs (AMD EPYC, Intel Xeon).", "rev-vdW-DF2 search for a saddle and its ends in our DFT code, with the learned potential PET-MAD choosing the steps, 4 runs (144 atoms): 1,483 to 10,372 s each on 16 vCPUs (AMD EPYC, Intel Xeon).", "rev-vdW-DF2 relaxation of a slab in our DFT code (120 atoms): 125 s on 16 vCPUs (AMD EPYC).", "a run of our DFT code that needed more memory, 2 runs (120 to 144 atoms): 274 to 345 s each on 16 vCPUs (AMD EPYC, Intel Xeon).", "rev-vdW-DF2 single point on a slab in our DFT code, with a search for lower electronic states, 2 runs (120 to 144 atoms): 703 to 1,102 s each on 32 vCPUs (AMD EPYC, Intel Xeon).", "r²SCAN+rVV10 single point on a slab in our DFT code, with a search for lower electronic states, 2 runs (120 to 144 atoms): 783 to 994 s each on 16 vCPUs (Intel Xeon).", "optB88-vdW single point on a slab in our DFT code, with a search for lower electronic states, 2 runs (120 to 144 atoms): 317 to 323 s each on 16 vCPUs (AMD EPYC, Intel Xeon).", "RPBE single point on a slab in our DFT code, with a search for lower electronic states, 2 runs (120 to 144 atoms): 226 to 538 s each on 16 vCPUs (Intel Xeon).", "rev-vdW-DF2 single point on a slab in our DFT code, with a search for lower electronic states (120 atoms): 122 s on 16 vCPUs (AMD EPYC).", "searches for saddles and their ends with a learned potential, and not DFT (144 atoms): 19 s on one shared H100.", "rev-vdW-DF2 force constants of an adsorbate by finite differences in our DFT code, 4 runs (144 atoms): 2,010 to 7,901 s each on 16 vCPUs (Intel Xeon)."]}